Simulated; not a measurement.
{"formula": "Bi3FeO6", "space_group": "Cmc2_1", "property": "a calculation that gave no result", "of": {"calculation": "a search for hops corrected by DFT", "settings": {"ion": "O", "by": "interstitial", "directions": 1}}, "method": {"name": "a search for hops corrected by DFT, for the crystal as relaxed in r²SCAN+U (U = 2.5 eV on Fe)", "program": "UPET 0.3.1, and the DFT code"}, "notes": ["The remaining notes are on the crystal's structure and ground state.", "In our tests on oxides, the gap in r²SCAN with a U missed measured ones by 0.5 eV on average, and was about as often too wide as too narrow.", "With spin–orbit coupling a gap in r²SCAN+U is usually too narrow, so it needn't be nearer the real one than the gap without.", "r²SCAN+U can choose the wrong magnetic order, or give one to a crystal that really has none."], "structure": {"cell": {"a": 9.514, "b": 11.79, "c": 5.501}, "sites": [["Bi", "4a", 0, 0.1028, 0], ["Bi", "8b", 0.193, 0.3836, -0.0131], ["Fe", "4a", 0, 0.3062, 0.5401], ["O", "4a", 0, 0.2743, 0.2079], ["O", "4a", 0, 0.442, 0.72], ["O", "8b", 0.1526, 0.0342, 0.2521], ["O", "8b", 0.163, 0.2468, 0.701]], "relaxed_in": "r²SCAN+U (U = 2.5 eV on Fe)", "starting_structure": "a calculated one from the Alexandria database"}, "ground_state": {"method": "r²SCAN+U", "program": "dft", "energy_above_hull_meV_per_atom": 70, "magnetic_order": "antiferromagnetic"}, "notes_on_the_results": {"notes": ["No barrier is given for interstitial O, since DFT didn't settle the saddle in 10 steps from the learned potential's structure. The search ran in the learned potential PET-OMat, in a supercell of 80 atoms that repeats every 11.0 Å, with the crystal's lattice held. The interstitial is made by adding O²⁻, against a uniform background charge. In PET-OMat the perfect supercell is slightly unstable: relaxed from small random shifts, its atoms end up to 0.49 Å from their sites, and its energy falls by 6.8 meV per atom, or 0.55 eV in all. The hops are those of the distorted supercell, with one of each kind standing for the rest. As the potential relaxes it in this supercell, without DFT, the interstitial can rest in several forms. Form A is at (0.32, 0.09, 0.94), with 1 Fe at 1.91 Å and 2 Bi at 2.22 to 2.33 Å. Form B, which is 0.23 eV higher, is at (0.46, 0.63, 0.46), with 1 Fe at 1.97 Å, 2 Bi at 2.22 to 2.35 Å and 6 O at 2.44 to 2.74 Å. Form C, which is 0.35 eV higher, is at (0.28, 0.17, 0.94), with 1 Fe at 2.04 Å, 2 Bi at 2.26 Å and 5 O at 2.43 to 2.80 Å. Form D, which is 0.47 eV higher, is at (0.07, 0.55, 0.13), with 1 Fe at 2.01 Å and 1 O at 1.47 Å. Energies are counted from the interstitial's lowest form, and the potential's values, in the same supercell, are in brackets. Those values, all of the potential's other figures below and the lengths of the hops come from structures that the potential relaxed and DFT didn't. The interstitial's hops calculated in r²SCAN+U are one from form A to form B, in which 2 atoms move together, by 2.41 and 1.93 Å, with its saddle at 0.30 eV (0.35); one from form A to form B, in which 2 atoms move together, by 2.46 and 1.93 Å, at 0.61 eV (0.38). DFT's steps broke off before they had settled the saddle at 0.61 eV, so that energy is only the last step's, and is no result. The potential's own energies, on structures that it relaxed and DFT didn't, give 0.38 eV in this supercell. DFT has no energy for the saddle that limits the path, so none of its figures counts as a value. In the supercell the potential has 0.35 eV for the saddle that limits its own easiest path, and on the same structures, with no atom moved, a second potential, MACE-MPA-0, has 0.31 eV."]}, "run_times": {"this_calculation": ["The learned potential PET-OMat, relaxations and nudged elastic bands for an interstitial's hops, then single points of the smaller cell in MACE-MPA-0 (81 atoms, at least 16 paths, minima and saddles relaxed again with 321 atoms): 32 min on 16 vCPUs (AMD EPYC).", "The learned potential PET-OMat, finite-difference Hessian to precondition DFT's steps, 3 runs (81 atoms): 81 to 93 s each on 4 vCPUs (AMD EPYC), summing to 4.3 min.", "r²SCAN+U single point, 23 runs (81 atoms, 1 k-point, spin-polarised, charged cell): 18 to 24 s each on 16 vCPUs (AMD EPYC), summing to 7.9 min.", "Together these used 11 vCPU-hours."]}}